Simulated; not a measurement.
{"formula": "NbMo8", "space_group": "I4/mmm", "property": "optical response and colour of a metal", "method": {"name": "r²SCAN", "program": "dft", "known_error": "In our tests on 21 metals, its reflectance near 633 nm missed the measured one by 4 percentage points in the median, but by 19 to 28 in copper, TiN and AuAl₂, and in an earlier test by 38 in VN."}, "notes": ["The spectrum is that of independent particles, without local fields or spin–orbit coupling. The free electrons' damping isn't calculated, but taken as 0.1 eV. The transitions between bands are smeared by 0.1 eV, and their lifetimes, which would smooth peaks and dips, are left out.", "A reflectance is a flat surface's at normal incidence, and the colour is that of its mirror reflection in daylight. They and ε are means over polarisations. The film is free-standing and has that mean ε, and the sunlight is AM1.5G. The sphere is far smaller than the wavelength, and a value for a range is a mean over photon energy.", "The lowest plasmon is taken as the first energy at which ε₁ rises through zero with an ε₂ under 2, or under 5 if that zero is sharp. The strongest peak of energy loss can lie far higher. Over 8 eV ε₁ often grazes zero, so the plasmon can be many eV wide, and another zero could have counted. Its energy hasn't been tested against measurement."], "values": {"unscreened_plasma_energy_of_free_electrons_eV": 7.49, "least_unscreened_plasma_energy_over_polarisations_eV": 7.36, "polarisation_of_plasmon_and_onset": "none, as they are those of the mean ε", "lowest_plasmon_eV": 11.14, "interband_onset_eV": null, "reflectance_percent": {"450 nm": 59, "550 nm": 58, "633 nm": 61, "650 nm": 62}, "permittivity_at_633_nm": {"ε1": -1.3, "ε2": 30}, "interband_ε2": {"0.5 eV": 44, "0.75 eV": 25, "1 eV": 25, "1.25 eV": 25, "1.5 eV": 31, "2 eV": 29, "3 eV": 23, "5 eV": 20}, "plasmonic_quality_−ε1/ε2_at_633_nm": 0.04, "colour_CIELAB": {"L*": 81, "a*": 0, "b*": 0, "C*": 0}, "sunlight_absorbed_by_an_opaque_piece_percent": 33, "daylight_through_a_10_nm_film_percent": 14, "width_of_hyperbolic_range_eV": 0.0, "absorption_of_a_small_sphere_in_water_um2_per_um3": {"400 to 700 nm": 9.4, "700 to 1350 nm": 4.1}, "mean_interband_ε2_from_800_to_2500_nm": 28}, "structure": {"cell": {"a": 9.503, "c": 3.167}, "sites": [["Nb", "2a", 0, 0, 0], ["Mo", "8h", 0.331, 0.331, 0], ["Mo", "8i", 0.3346, 0, 0]], "relaxed_in": "r²SCAN", "starting_structure": "a calculated one from the Open Quantum Materials Database"}, "ground_state": {"method": "r²SCAN", "program": "dft", "energy_above_hull_meV_per_atom": 2, "magnetic_order": "none"}, "notes_on_the_results": {"notes": ["The free electrons' plasma energy is 7.49 eV (7.4 across c and 7.7 along c). The mean ε₁ first rises through zero at 2.05 eV, but with an ε₂ of 29 that is too damped to count as a plasmon. The lowest zero that is sharp, or has little loss, is the plasmon at 11.14 eV.", "Up to 8 eV, the mean ε₂ of the transitions between bands has local peaks of 33 at 1.7 eV and 27 at 4.4 eV. It is already over 1 at 0.3 eV, the lowest energy that is looked at, so no onset is given. A clear window, in which it stays under 1 just above the plasmon, is looked for only where the plasmon lies under 5 eV.", "The absorption of a small sphere of it in water has no strong, clear peak between 0.5 and 5 eV, but rises to 21 μm² per μm³ by 5 eV. The sphere's plasmon needs ε₁ near −3.5 and a small ε₂.", "From 3.26 eV to 3.77 eV, ε₁ is negative for one polarisation and positive for another, and that is the widest of several such stretches. But to count as hyperbolic it has to be larger in size than ε₂ in both, and no such range is 0.05 eV wide. Within that stretch it comes nearest at 3.64 eV, where ε is 1.0 + 22i across c and −0.29 + 23i along c."]}, "run_times": {"this_property": ["r²SCAN single point with independent-particle optics (9 atoms, 648 k-points, 157 bands, k·p interpolation between the k-points): 3.2 min on 4 vCPUs (AMD EPYC)."]}}